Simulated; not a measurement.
{"formula": "RbReCl4", "space_group": "Cmcm", "property": "spin–orbit splittings at the band edges", "method": {"name": "r²SCAN with spin–orbit coupling", "program": "dft", "known_error": "In our tests on 11 semiconductors with no atom heavier than tellurium, r²SCAN's split-off energies were typically 5% under the measured ones (in Carrier and Wei, arXiv:cond-mat/0403409), while its gaps are usually too narrow, and its spin splittings have had only one test against measurement (Sakano et al., arXiv:1205.3005)."}, "notes": ["The bands, and so the gap, were made self-consistent with spin–orbit coupling, with no atom moved.", "The crystal has an inversion, which with time reversal keeps every level twofold, so no band's spins are split.", "Coordinates of k are in the reciprocal axes of the conventional cell.", "The remaining notes are on the crystal's structure and ground state.", "The gap of a halide in r²SCAN+rVV10 is typically 25 to 35% too narrow, by our tests."], "caution": "Some of these results are doubtful; see the notes after them.", "values": {"r²SCAN_gap_without_the_coupling_eV": 1.14, "r²SCAN_gap_with_the_coupling_eV": 1.12, "valence_top_at": "Γ", "conduction_bottom_at": "zone-boundary point k = (0, 1, 0)", "valence_spin_splitting_meV": 0, "valence_spin_splitting_coefficient_α_eV_Å": 0, "conduction_spin_splitting_meV": 0, "conduction_spin_splitting_coefficient_α_eV_Å": 0}, "structure": {"cell": {"a": 10.386, "b": 14.893, "c": 11.979}, "sites": [["Rb", "4c", 0, 0.2451, 0.25], ["Rb", "8e", 0.2465, 0, 0], ["Re", "4c", 0, 0.8515, 0.25], ["Re", "8f", 0, 0.2902, 0.6486], ["Cl", "4c", 0, 0.0263, 0.25], ["Cl", "4c", 0, 0.5695, 0.25], ["Cl", "8f", 0, 0.1488, 0.5474], ["Cl", "8f", 0, 0.3766, 0.0384], ["Cl", "8g", 0.2194, 0.8819, 0.25], ["Cl", "16h", 0.2184, 0.3053, 0.6198]], "relaxed_in": "r²SCAN+rVV10", "starting_structure": "a calculated one from the Materials Project"}, "ground_state": {"method": "r²SCAN+rVV10", "program": "dft", "energy_above_hull_meV_per_atom": 46, "magnetic_order": "none"}, "notes_on_the_results": {"notes": ["Without the coupling, the valence edge at Γ has three levels within 235 meV. With it, the second pair of levels there lies 143 meV lower than the first, and the third 296 meV lower. The closest fit to one threefold level has a split-off energy of 163 meV. That doesn't count as a value, since without the coupling another level lies only 14 meV beyond them, and may be among those pairs.", "Without the coupling, the conduction edge isn't a threefold level that lies clear of the other bands, so it gets no split-off energy."]}, "run_times": {"this_property": ["r²SCAN single point (36 atoms, 16 k-points): 30 s on 4 vCPUs (AMD EPYC).", "r²SCAN single point (36 atoms, 48 k-points): 17 s on 16 vCPUs (AMD EPYC).", "r²SCAN single point with band energies, 2 runs (36 atoms, 16 k-points): 27 s (bands at 36 k-points) and 27 s (bands at 19 k-points) on 16 vCPUs (AMD EPYC).", "r²SCAN+SOC single point with band energies (36 atoms, 16 k-points, with a search for the band edges over many further k-points): 44 s on 16 vCPUs (AMD EPYC).", "Together these used 33 vCPU-minutes."]}}